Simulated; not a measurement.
{"formula": "ZrSnS3", "space_group": "Pnma", "property": "point defect", "of": {"defect": "S vacancy", "site": ["S", "4c", 0.2719, 0.25, 0.2167]}, "method": {"name": "r²SCAN+rVV10 supercell at one k-point, searched from several starting structures in PBEsol, corrected for its size, and set against HSE06's band edges", "program": "VASP 6.6.1, with our DFT code for the band edges and the permittivity, and pydefect 0.10.1 for the correction", "known_error": "Seven anion vacancies' levels were 0.6 eV from measured ones on average; formation energies were 0.5 eV off for Schottky and Frenkel pairs, nearly all in halides, and a like calculation of neutral oxygen vacancies was 0.8 eV off."}, "notes": ["Charges from +2 to 0 were calculated, in a supercell of 60 atoms whose images lie 10.0 Å apart. There, at one mean-value k-point, away from Γ, VASP relaxed nine defect structures with PBEsol, and then, with r²SCAN+rVV10, the best at each charge that the defect held. A relaxation stops, often at its first step in the second functional, once it is predicted to gain under 4 meV more in the first or 8 meV in the second, and that gain is counted. One that runs out of steps may have up to 50 meV left. The size correction (after Kumagai and Oba) uses a static permittivity of 16 to 31 by axis. Of three sites it is on the one that is lowest at a charge of +2, by 0.18 and 0.38 eV in PBEsol. Its other charges were started only there, and on another site its levels may differ.", "The remaining notes are on the crystal's structure and ground state.", "The gap in r²SCAN+rVV10 is typically 20 to 30% too narrow, by our tests."], "caution": "Some of these results are doubtful; see the notes after them.", "values": {"host_band_gap_eV": 1.52, "stable_charges": [2, 1, 0], "further_charges_may_be_stable": true, "transition_levels": [{"charges": "+2/+1", "above_valence_band_eV": 0.84, "below_conduction_band_eV": 0.69}, {"charges": "+1/0", "above_valence_band_eV": 1.01, "below_conduction_band_eV": 0.51}], "formation_energy_with_fermi_level_at_valence_band_top_eV": {"+2": -0.12, "+1": 0.72, "0": 1.73}, "formation_energy_with_fermi_level_in_mid_gap_eV": 1.4, "growth_for_these_energies": {"favours_the_defect": "most", "chemical_potentials_from_elements_at_0_K_eV": {"S": -1.12}, "in_equilibrium_with": ["elemental Sn", "solid ZrS₂ from the Materials Project"]}, "opposite_growth": {"chemical_potentials_from_elements_at_0_K_eV": {"S": -0.45}, "in_equilibrium_with": ["solid ZrS₂ from the Materials Project", "solid SnS₂ from the Materials Project"], "adds_to_formation_energy_eV": 0.67}, "unpaired_electrons": {"+2": 0, "+1": 1, "0": 0}, "capture_of_a_carrier": {"charge_before": 1, "captures": "hole", "zero_phonon_line_eV": 0.84, "relaxation_energy_eV": 0.58, "mean_phonon_energy_meV": 14, "huang_rhys_factor": 41.0, "classical_barrier_to_nonradiative_capture_eV": 0.03, "emission_peak_if_radiative_eV": null, "emission_width_at_300_K_eV": null}}, "structure": {"cell": {"a": 9.303, "b": 3.728, "c": 13.83}, "sites": [["Zr", "4c", 0.1622, 0.25, 0.0484], ["Sn", "4c", 0.0445, 0.25, 0.6715], ["S", "4c", 0.0113, 0.25, 0.8921], ["S", "4c", 0.1702, 0.25, 0.4928], ["S", "4c", 0.2719, 0.25, 0.2167]], "relaxed_in": "r²SCAN+rVV10", "starting_structure": "a measured one from the Crystallography Open Database"}, "ground_state": {"method": "r²SCAN+rVV10", "program": "our DFT code", "energy_above_hull_meV_per_atom": 0, "magnetic_order": "none"}, "notes_on_the_results": {"notes": ["Aligned by the mean electrostatic potential, HSE06's valence-band top lies 0.20 eV below r²SCAN+rVV10's, and its conduction-band bottom 0.20 eV above r²SCAN+rVV10's, whose gap is 1.13 eV with the supercell's settings. These values leave out spin–orbit coupling, which hardly changes the ground state's gap. Unless it is said below, a deep level stays put while those edges move, so its depth changes by that edge's shift.", "At a charge of +2, its nearest Zr (at first 2.54 Å away) moves about 0.35 Å outwards, and its 2 nearest Sn (at first 2.60 Å away) move about 0.55 Å outwards. At a charge of +1, with one unpaired electron and 62% of the atoms' spin on two Sn, its nearest Zr (at first 2.54 Å away) moves about 0.3 Å outwards, and its 2 nearest Sn (at first 2.60 Å away) move about 0.05 Å inwards. At a charge of 0, its nearest Zr (at first 2.54 Å away) moves about 0.25 Å outwards, and its 2 nearest Sn (at first 2.60 Å away) move about 0.25 Å inwards.", "At a charge of +1 the defect can capture a hole from the valence-band top, which frees 0.84 eV. The atoms then move, by 10.3 amu^½ Å in mass-weighted distance, and give 0.58 eV to phonons, so the emission peaks at 0.25 eV. Of that relaxation, 0.14 eV is the correction for the cell's size, mostly for the ions' polarisation beyond it. The motion and its forces are only those within the cell. By the forces that set off that motion, the phonons' mean energy is 14 meV, and so the Huang–Rhys factor is 41. That makes the band 0.21 eV wide at half its height in the cold, and 0.41 eV at 300 K. The two states' parabolas cross 0.03 eV up, which is the classical barrier to capture without light. Any error in HSE06's gap passes into these energies. Stiff modes rule the phonons' mean energy, so the Huang–Rhys factor is a lower bound. By these energies so much of what the capture frees goes to phonons that it would hardly give light, so its peak and width are only for information. In our tests in GaN, this method's emission peaks were 0.15 to 0.9 eV too low.", "No run was made at a negative charge, since the search stops where PBEsol shows no level of the defect's own for more electrons, so such a state isn't ruled out.", "With the Fermi level less than 0.06 eV above the valence-band top its energy is below zero, so it would form until it had pushed the Fermi level back.", "The charge +1 is stable by only 0.09 eV, which is within this method's error, so it may not be stable at all."]}, "run_times": {"this_property": ["Our DFT code, r²SCAN single point, 2 runs (20 atoms): 8 s (20 k-points) and 48 s (84 k-points) on 4 vCPUs.", "Our DFT code, r²SCAN single point with band energies (20 atoms, 20 k-points, bands at 93 k-points): 15 s on 16 vCPUs (AMD EPYC).", "Our DFT code, r²SCAN single point with band energies (20 atoms, 20 k-points, bands at 14 k-points): 28 s on 4 vCPUs (Intel Xeon).", "Our DFT code, HSE06 single point with band energies (20 atoms, 32 k-points, bands at 3 k-points): 2.9 min on 32 vCPUs (AMD EPYC).", "Our DFT code, r²SCAN single point with band energies (20 atoms, 48 k-points, bands at 4 k-points): 16 s on 4 vCPUs (AMD EPYC).", "Our DFT code, r²SCAN DFPT Γ-point phonons, permittivity and Born charges with their ground state (20 atoms, 60 k-points, further k-points of its own for the field's response): 2.4 min on 16 vCPUs (AMD EPYC).", "pydefect, finite-size charge corrections, 13 runs: 2 to 4 s each on 4 vCPUs (AMD EPYC), summing to 34 s.", "Its runs, timed or not, include those on the perfect crystal, and any on an element, but not those behind its hull of competing phases."]}}